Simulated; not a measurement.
{"property": "core-level binding energies and their shifts (XPS)", "surface": "bare hexagonal La₂O₃(0001)", "species": "pyridine (pyridine), adsorbed whole. Its N is bonded to 1 La of the surface.", "structure_from": "r²SCAN+rVV10 in our DFT code relaxed it, after a search with a learned potential. It's the lowest structure found in which the adsorbate stays whole, and its reactions, which may lead lower, weren't searched for. In that functional it lies at -0.85 eV from the clean slab and the free adsorbate.", "series": ["Core levels after adsorption of pyridine on bare oxides, changing the oxide", "Core levels after adsorption of pyridine on hexagonal La₂O₃(0001), changing how the surface is ended"], "slab": "The slab was cut from the bulk crystal, with 2 layers of five planes, of which the lowest is held. Its back is bare and relaxed. Here its cell has 54 O, 36 La, 5 C, N and 5 H in all, on 1.20 nm², which makes 0.83 of the added species per nm².", "definition": "A binding energy is the energy that takes one electron out of that atom's core shell, with the other electrons relaxed and the nuclei held, as in the main line of an X-ray photoelectron spectrum (XPS). It counts from the clean face's vacuum level, with the substrate's own lines held where they are on the clean face, as spectra are aligned in practice. A measured spectrum counts from the sample's Fermi level, and so lies several eV lower, so it's the distances between the lines here, the substrate's included, that compare with one. A shift is this line less the other, so that a positive one is a higher binding energy. Its initial-state part is the change in the depth of the shell's Kohn–Sham level without a hole, and its final-state part is the rest, which is negative where the hole is better screened. Satellites, multiplets and vibrations are left out.", "method": "Plane-wave PAW DFT in VASP 6.6.1, in r²SCAN, HSE06 and PBEsol, all on that one structure, with a cutoff of 450 eV, real-space projectors, Gaussian smearing of 0.05 eV, the Γ point, and the Coulomb kernel cut off across the vacuum. The PAW files are O, La, C, N_GW and H. Each energy is the difference of two self-consistent total energies, with and without the hole (ΔSCF). The hole is spherical and has no spin, and the rest of the core is frozen. The runs have no spin. The electron leaves the slab. Our own classical correction turns the thin slab, with a hole in every cell, into a thick solid with one hole. It treats the hole as a charge in a layered dielectric (after Komsa and Pasquarello, Phys. Rev. Lett. 110, 095505, 2013), whose permittivity is the slab's own answer to a field in r²SCAN. With a hole the bands' fillings are held, with few or no empty bands, so VASP's warnings of too few bands and of their order are expected. The energy is minimised until a step gains under 3 meV, or for at most 16 steps (twice, if those still gain over 30), in PBEsol from the ground state's orbitals, and then in each other functional from the last one's. That aims at the state which grows out of the ground state, though where the hole pulls an empty level down, electrons can drift into it. Charges are Bader's, from critic2, and count the hole's own. They're only a rough guide to a shift, since a hole makes its atom's basin swell, and the border between two atoms of one element moves easily. So a species' gain of Bader electrons overstates what the hole draws from the slab, most of all where its atom is bonded to the surface. A bond here is a distance within about 0.4 Å of the sum of two covalent radii.", "scale": "The calculation gives only differences, so each functional is made to match one measured line of each element, which no shift depends on: N 1s at 405.52 eV in NH3 gas (as given by Jana and Herbert, 2023); C 1s at 290.84 eV in CH4 gas (as given by Wang and Chong, 2025); O 1s at 539.9 eV in H2O gas (as given by Ozaki et al., 2016).", "known_errors": "Our lab check was on OH, water and small molecules on oxides, half of them on TiO₂. r²SCAN missed 14 measured shifts between two lines of one element in one sample by 0.30 eV on average, or 11% of their mean size (HSE06 by 0.31 eV and PBEsol by 0.29 eV), and by 1.1 at most, and had the right sign in 14 of the 14 of 0.2 eV or more. It missed 4 distances between lines of unlike elements by 0.34 eV on average, or 0.16% (HSE06 by 0.26 eV and PBEsol by 0.53 eV), and by 0.5 at most. That met our own marks. It had no case like this one, with such a species on this sort of substrate, so these values' errors may be larger. On the molecules by which we chose the PAW files, r²SCAN's shifts differed on average from those of all-electron PySCF, whose whole core relaxes, by 0.04 eV for N (1%; 8 molecules; 0.02 eV in the final-state part alone), 0.05 eV for C (1%; 10 molecules; 0.03 eV in the final-state part alone) and 0.03 eV for O (2%; 8 molecules; 0.05 eV in the final-state part alone). In tests on a few insulators and semiconductors, a line moved by 0.03 eV on average and 0.16 at most with the holes twice as far apart, at the same coverage (21 holes, in PBEsol); by 0.03 eV on average and 0.10 at most with a thicker slab (9 holes, in PBEsol); by 0.01 eV on average and 0.08 at most with a finer k-mesh (15 holes, in PBEsol); by 0.03 eV on average and 0.13 at most with a cutoff of 600 eV and exact projectors (9 holes, in r²SCAN). Between our thin slabs of one compound, the distance of the substrate's own lines from each other varies by up to about 0.4 eV (0.7 in SrTiO₃). No shift of a surface species from a free molecule was checked against measurements, and such a one also has the error of the face's vacuum level. The lines are for this coverage, and include the field of the species in the other cells. In three PBEsol tests outside metals, a quarter of the coverage moved a line by 0.14 to 0.37 eV, or 14 to 27% of the species' change to the vacuum level. A line also depends on its structure: bonds 0.02 Å shorter moved one molecule's Hf 4f by 0.22 eV.", "not_calculated": "La's line, which charge transfer splits in two.", "substrate": {"about": "Its own lines are of a hole on one atom near the clean slab's middle, which is only 5 Å under its outermost atoms, moved by their initial-state shifts to the mean of that element's atoms there.", "doubt": "The energy of the hole in O was slow to settle, so such a line, and the shifts from it, are less sure.", "binding_energy_eV": {"O 1s": {"r²SCAN": 533.14, "HSE06": 533.09, "PBEsol": 533.43}}, "electronic_permittivity_in_the_slab's_middle_in_r²SCAN": 4.4, "change_of_the_vacuum_level_from_the_clean_face's_in_r²SCAN_eV": -0.46}, "lines": [{"line": "N 1s", "atom": "N1", "which_is": "N in pyridine, bonded to 2 C, and to La of the surface", "atoms_like_it_with_itself": 1, "bond_lengths_ang": {"C": [1.34, 1.34], "surface La": [2.85]}, "height_over_the_clean_face's_outermost_heavy_atom_ang": 2.1, "doubt": "Its energy was slow to settle, as La₂O₃'s is without a hole too, and so is a little less sure.", "binding_energy_eV": {"r²SCAN": 404.23, "HSE06": 404.4, "PBEsol": 404.29}, "shifts": [{"from": "free pyridine's N bonded to 2 C", "eV": {"r²SCAN": -0.35, "HSE06": -0.22, "PBEsol": -0.39}, "initial-state_part_in_r²SCAN_eV": 1.11, "final-state_part_in_r²SCAN_eV": -1.46}], "in_r²SCAN": {"bader_charge_without_and_with_the_hole_e": [-1.31, -1.19], "species'_gain_of_bader_electrons_with_the_hole": 0.23, "correction_for_the_hole's_images_already_included_eV": 3.14}}, {"line": "C 1s", "atom": "C2", "which_is": "C in pyridine, bonded to H, N and C", "atoms_like_it_with_itself": 2, "bond_lengths_ang": {"H": [1.09], "N": [1.34], "C": [1.39]}, "height_over_the_clean_face's_outermost_heavy_atom_ang": 2.2, "doubt": "Its energy was slow to settle, as La₂O₃'s is without a hole too, and so is a little less sure.", "binding_energy_eV": {"r²SCAN": 291.02, "HSE06": 291.18, "PBEsol": 291.0}, "shifts": [{"from": "free pyridine's C bonded to H, N and C", "eV": {"r²SCAN": -0.32, "HSE06": -0.22, "PBEsol": -0.39}, "initial-state_part_in_r²SCAN_eV": 1.01, "final-state_part_in_r²SCAN_eV": -1.33}], "in_r²SCAN": {"bader_charge_without_and_with_the_hole_e": [0.54, -0.72], "species'_gain_of_bader_electrons_with_the_hole": 0.18, "correction_for_the_hole's_images_already_included_eV": 3.18}}, {"line": "C 1s", "atom": "C3", "which_is": "C in pyridine, bonded to H and 2 C", "atoms_like_it_with_itself": 3, "bond_lengths_ang": {"H": [1.08], "C": [1.39, 1.39]}, "height_over_the_clean_face's_outermost_heavy_atom_ang": 2.5, "doubt": "Its energy was slow to settle, as La₂O₃'s is without a hole too, and so is a little less sure.", "binding_energy_eV": {"r²SCAN": 290.32, "HSE06": 290.46, "PBEsol": 290.35}, "shifts": [{"from": "free pyridine's C bonded to H and 2 C (the one at 290.70 eV in r²SCAN, 1.39 and 1.39 Å from its heavy neighbours)", "eV": {"r²SCAN": -0.38, "HSE06": -0.28, "PBEsol": -0.46}, "initial-state_part_in_r²SCAN_eV": 0.9, "final-state_part_in_r²SCAN_eV": -1.28}], "in_r²SCAN": {"bader_charge_without_and_with_the_hole_e": [-0.09, -1.27], "species'_gain_of_bader_electrons_with_the_hole": 0.19, "range_of_the_like_atoms'_initial-state_shifts_from_this_one_eV": [-0.01, 0.32], "correction_for_the_hole's_images_already_included_eV": 3.2}}, {"line": "O 1s", "atom": "O4", "which_is": "surface O bonded to 4 La", "atoms_like_it_with_itself": 1, "bond_lengths_ang": {"La": [2.34, 2.34, 2.37, 2.93]}, "height_over_the_clean_face's_outermost_heavy_atom_ang": -0.6, "doubt": "Its energy was slow to settle, as La₂O₃'s is without a hole too, and so is a little less sure.", "binding_energy_eV": {"r²SCAN": 532.99, "HSE06": 532.94, "PBEsol": 533.27}, "shifts": [{"from": "the substrate's own line", "eV": {"r²SCAN": -0.15, "HSE06": -0.15, "PBEsol": -0.16}, "initial-state_part_in_r²SCAN_eV": -0.2, "final-state_part_in_r²SCAN_eV": 0.05}], "in_r²SCAN": {"bader_charge_without_and_with_the_hole_e": [-1.36, -0.84], "correction_for_the_hole's_images_already_included_eV": 2.8}}], "agreement_of_the_functionals": {"shifts_whose_sign_they_agree_on": 4, "shifts_whose_sign_they_disagree_on": 0, "their_mean_span": "0.13 eV, or 45% of the shifts' mean size"}, "clean_face's_top_atoms'_binding_energies_in_r²SCAN_eV": ["O bonded to 3 La, 0.0 Å deep: 533.11", "O bonded to 6 La, 2.1 Å deep: 532.89"], "structure": {"about": "In Å, with z along the outward normal. The atoms with lines are numbered, and the rest of the species and the slab's nearest atoms follow.", "cell_ang": [[11.786, 0.0, 0.0], [-5.893, 10.207, 0.0], [0.0, 0.0, 24.0]], "atoms": ["N1 0.00 0.00 0.00", "C2 -0.04 1.33 0.15", "C3 2.36 0.08 0.45", "O4 1.18 0.67 -2.68", "C 2.31 1.47 0.56", "C 1.18 -0.60 0.16", "C 1.08 2.10 0.43", "H 3.21 2.04 0.75", "H 3.29 -0.46 0.56", "H 1.19 -1.68 0.04", "H -1.02 1.79 0.01", "H 0.98 3.18 0.53", "La 3.20 -0.50 -2.76", "La 1.17 3.02 -2.76", "La -0.87 -0.51 -2.66", "O -2.78 0.68 -2.04", "La 1.16 0.66 -5.62", "O 3.34 1.92 -4.24", "O 1.19 -1.83 -4.25", "O -0.98 1.93 -4.25", "O 3.14 -2.72 -2.01", "O -0.78 4.07 -2.01", "O -0.79 -2.76 -2.05", "O 5.09 0.66 -2.01", "La -2.75 2.94 -2.71", "O 3.12 4.07 -2.01", "La 1.18 -3.86 -2.70"]}, "run_times": ["the ground state of a slab in VASP, in PBEsol and then r²SCAN and then HSE06, with its answer to a field (101 atoms): 4,238 s on 16 vCPUs (Intel Xeon).", "a core hole of a slab in VASP, in PBEsol and then r²SCAN and then HSE06, 4 runs (101 atoms): 1,453 to 2,660 s each on 16 vCPUs (Intel Xeon)."]}